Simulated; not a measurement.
{"formula": "AsOF", "space_group": "Cc", "property": "dielectric response", "method": {"name": "r²SCAN perturbation theory for the field, and r²SCAN+rVV10 finite displacements for the vibrations, at 0 K", "program": "dft", "known_error": "In our tests against measurements, in r²SCAN, electronic permittivities of main-group and closed-shell compounds were typically 4% too high (65 crystals), and static ones under 20 were 4% off (85, mostly measured at room temperature)."}, "notes": ["The indices and the reflectance, at normal incidence, hold well below the gap and above the vibrations, and the polarisability is by Clausius and Mossotti's relation. A single permittivity is a mean over directions, and the single index and the reflectance follow from the mean electronic permittivity. The principal indices are listed lowest first, and the birefringence is their spread.", "Tensors have x along a and y in the plane of a and b, and a Born tensor is that of the atom at its site's listed position, with a row for each direction of the field.", "The listed frequencies are harmonic, at Γ and transverse, with each degenerate set given once. Stability away from Γ wasn't calculated.", "The static permittivity is for a cell that keeps its shape, so it leaves out any part from a piezoelectric strain.", "The remaining notes are on the crystal's structure and ground state.", "The gap in r²SCAN+rVV10 is typically 20 to 30% too narrow, by our tests."], "caution": "The crystal's structure or ground state is in some doubt; see the notes after the results.", "structure": {"cell": {"a": 4.548, "b": 9.196, "c": 4.556, "beta": 94}, "sites": [["As", "4a", 0, 0.1186, 0], ["O", "4a", 0.0351, 0.0651, 0.374], ["F", "4a", 0.1078, 0.3839, 0.4615]], "relaxed_in": "r²SCAN+rVV10", "starting_structure": "a calculated one from the Alexandria database"}, "values": {"static_permittivity": 5.29, "electronic_permittivity": 2.97, "ionic_permittivity": 2.33, "refractive_index": 1.72, "principal_refractive_indices": [1.657, 1.662, 1.84], "birefringence": 0.183, "reflectance_below_the_gap": 0.07, "electronic_polarisability_Å3_per_formula_unit": 4.49, "static_permittivity_tensor": [[4.45, 0, -0.15], [0, 4.51, 0], [-0.15, 0, 6.91]], "electronic_permittivity_tensor": [[2.76, 0, 0], [0, 2.75, 0], [0, 0, 3.39]], "born_charges_e": [{"site": "As", "mean": 2.86, "tensor": [[2.73, -0.06, -0.01], [-0.36, 2.41, -0.26], [0.04, 0.52, 3.44]]}, {"site": "O", "mean": -1.77, "tensor": [[-0.62, -0.2, 0.05], [-0.05, -1.82, 0.63], [0.16, 1.61, -2.86]]}, {"site": "F", "mean": -1.09, "tensor": [[-2.11, 0.09, -0.05], [-0.42, -0.59, -0.11], [-0.21, 0.03, -0.58]]}], "infrared_active_frequencies_cm-1": [62, 94, 113, 173, 213, 218, 277, 313, 363, 480, 519, 552, 584, 636, 794], "permittivity_that_each_adds": [0.13, 0.05, 0.11, 0.17, 0.11, 0.29, 0.04, 0.0, 0.05, 0.14, 0.1, 0.34, 0.06, 0.63, 0.1], "other_optical_frequencies_cm-1": [], "highest_polar_longitudinal_frequency_cm-1": 842}, "ground_state": {"method": "r²SCAN+rVV10", "program": "dft", "energy_above_hull_meV_per_atom": 0, "magnetic_order": "none"}, "notes_on_the_results": {"notes": ["Of the 2.33 that the ions add to the mean permittivity, 0.63 comes from the vibration at 636 cm⁻¹ (kinetic energy 91% O), 0.34 from that at 552 cm⁻¹ (78% F and 19% As) and 0.29 from that at 218 cm⁻¹ (61% As and 33% O). The lowest vibration that adds 0.1 or more is at 62 cm⁻¹ (56% As and 42% F), and adds 0.13. The polar vibrations' mean frequency, weighted by what each adds and taken over inverse squares, is 186 cm⁻¹.", "The lowest optical vibration's kinetic energy is 56% As and 42% F, and the highest one's 88% O.", "The remaining notes are on the crystal's structure and ground state.", "Learned potentials relaxed some other structures of this formula and put them higher, and DFT didn't calculate them, so one may still be lower."]}, "run_times": {"this_property": ["r²SCAN+rVV10 finite-difference Γ-point phonons with their ground state (6 atoms, 90 k-points): 27 s on 16 vCPUs (AMD EPYC).", "r²SCAN DFPT permittivity and Born charges with their ground state (6 atoms, 90 k-points, further k-points of its own for the field's response): 24 s on 4 vCPUs (AMD EPYC).", "Together these used 8.8 vCPU-minutes."]}}